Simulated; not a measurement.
{"formula": "V2MnFe", "space_group": "P4/mmm", "property": "orbital make-up of the electronic states", "method": {"name": "r²SCAN, with Löwdin's projections of the states", "program": "our DFT code", "known_error": "In our tests on 61 crystals, our DFT code and VASP agreed within 0.05 eV on a centre and 1 point on a share nine times in ten, but another choice of orbitals often changes a share by 10 to 60% of itself, and typically moves a centre by 0.1 eV, or by 0.3 for an early metal's d and 0.7 for a metal's p."}, "notes": ["Our DFT code projects the states on free atoms' orbitals, made orthogonal by Löwdin's method, and our own script averages over energy, so counts and shares are approximate.", "A shell's centre is the mean energy of the middle 80% of its filled states, over all its element's atoms, and its marks are the means around their 10% and 90% points. Its count includes its share of the bonds, so a formally empty shell has one too.", "Energies are from the Fermi level, and states are counted down to −12 eV, or −17 for V 3d. A shell may have gaps between its marks, so its centre is a mean and needn't be a level. Weight in a distant band can pull a mark far out, and the centre too.", "Densities of states are of both spins, and are converged to about 5%, except beside narrow peaks and in dips. Those at the Fermi level are averaged over about 0.1 eV, so beside a steep edge they take in its tail.", "The rest of the states lies in shells that aren't named, such as most elements' outer s, or in no orbital, as between the atoms. Most metals' empty p shells aren't projected on, so their neighbours' counts and shares take in part of that weight.", "The remaining notes are on the crystal's structure and ground state.", "r²SCAN puts the magnetic metals Cr, Fe and Co too low in energy beside many of their compounds, so one that has been made can seem unstable, most of all where that element is among its competing phases.", "r²SCAN can give a metal moments that are too large, or that the real one lacks, and can choose the wrong order.", "r²SCAN's large moments on V made several metals' volumes over 5% too large in our tests."], "values": {"filled_shells": {"V 3d": {"electrons_per_atom": 3.9, "centre_eV": -2.15, "lower_mark_eV": -4.0, "upper_mark_eV": -0.7}, "Mn 3d": {"electrons_per_atom": 5.8, "centre_eV": -2.68, "lower_mark_eV": -4.0, "upper_mark_eV": -1.2}, "Fe 3d": {"electrons_per_atom": 6.7, "centre_eV": -3.24, "lower_mark_eV": -4.5, "upper_mark_eV": -1.4}}, "states_at_the_fermi_level_per_eV_per_atom": 0.39, "mean_states_per_eV_per_atom_in_ranges_from_the_fermi_level": {"−1.5 to 0 eV": 0.85, "−0.3 to 0 eV": 0.54, "0 to 0.3 eV": 0.4, "0 to 1.5 eV": 1.14}, "shares_at_the_fermi_level_percent": {"V 3d": 52, "Mn 3d": 15, "Fe 3d": 10, "the rest": 23}, "states_at_the_fermi_level_per_eV_per_atom_of_its_element": {"V 3d": 0.41, "Mn 3d": 0.23, "Fe 3d": 0.16}}, "structure": {"cell": {"a": 2.98, "c": 5.973}, "sites": [["V", "2g", 0, 0, 0.2538], ["Mn", "1c", 0.5, 0.5, 0], ["Fe", "1d", 0.5, 0.5, 0.5]], "relaxed_in": "r²SCAN", "starting_structure": "a calculated one from the Alexandria database"}, "ground_state": {"method": "r²SCAN", "program": "our DFT code", "energy_above_hull_meV_per_atom": 15, "magnetic_order": "ferrimagnetic"}, "notes_on_the_results": {"notes": ["Within 1.5 eV of the Fermi level the density of states, per eV and atom and averaged over about 0.1 eV, is highest (1.91) at +1.15 eV. Within 1.5 eV of the Fermi level it is lowest (0.37) at +0.05 eV."]}, "run_times": {"this_property": ["Our DFT code, r²SCAN single point with density of states (4 atoms, 864 k-points, 5,324-point k-mesh for the density of states, spin-polarised): 55 s on 4 vCPUs (AMD EPYC)."]}}